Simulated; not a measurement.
{"formula": "Fe2Pd9Ag", "space_group": "P4/mmm", "property": "electric field gradients and quadrupole couplings", "method": {"name": "r²SCAN", "program": "our DFT code", "known_error": "In our tests on 74 crystals, none a known magnet or with a U, 83 quadrupole couplings lay typically 10% from the measured ones, but small ones can be far off, and in four salts with nearly degenerate d orbitals Fe's Mössbauer splittings were mostly 1.6 to 3 times too large."}, "notes": ["The gradients are for atoms at rest. Vzz is the tensor's principal value of largest size. A coupling is the size of eQVzz/h, for the isotope's tabulated quadrupole moment Q (Stone, IAEA, INDC(NDS)-0833, 2021). A site's number counts its element's sites in the structure's order.", "The gradients are those of the magnetic state, whose order, uneven filling of the orbitals or slight distortion can give a site a gradient or an asymmetry that the structure's symmetry forbids. Where it makes a site's atoms differ, the largest is given. An NQR line leaves out the hyperfine field of that order, which would split it.", "The remaining notes are on the crystal's structure and ground state.", "r²SCAN puts the magnetic metals Cr, Fe and Co too low in energy beside many of their compounds, so one that has been made can seem unstable, most of all where that element is among its competing phases.", "r²SCAN can give a metal moments that are too large, or that the real one lacks, and can choose the wrong order."], "caution": "Some of these results are doubtful; see the notes after them.", "structure": {"cell": {"a": 3.902, "c": 11.626}, "sites": [["Fe", "2g", 0, 0, 0.3324], ["Pd", "1c", 0.5, 0.5, 0], ["Pd", "2e", 0, 0.5, 0.5], ["Pd", "2h", 0.5, 0.5, 0.3379], ["Pd", "4i", 0, 0.5, 0.1764], ["Ag", "1a", 0, 0, 0]], "relaxed_in": "r²SCAN", "starting_structure": "a calculated one from the Alexandria database"}, "values": {"sites": {"Fe": {"Vzz_1e21_V_per_m2": -0.42, "asymmetry": 0.0}, "Pd1": {"Vzz_1e21_V_per_m2": 1.22, "asymmetry": 0.0, "Vzz_axis": "along c", "isotope": "105Pd", "quadrupole_coupling_size_MHz": 19.4, "highest_NQR_line_MHz": 5.83}, "Pd2": {"Vzz_1e21_V_per_m2": -2.56, "asymmetry": 0.31, "Vzz_axis": "at right angles to c", "isotope": "105Pd", "quadrupole_coupling_size_MHz": 40.8, "highest_NQR_line_MHz": 12.0}, "Pd3": {"Vzz_1e21_V_per_m2": -2.38, "asymmetry": 0.0, "Vzz_axis": "along c", "isotope": "105Pd", "quadrupole_coupling_size_MHz": 38.0, "highest_NQR_line_MHz": 11.4}, "Pd4": {"Vzz_1e21_V_per_m2": -1.81, "asymmetry": 0.53, "Vzz_axis": "at right angles to c", "isotope": "105Pd", "quadrupole_coupling_size_MHz": 29.0, "highest_NQR_line_MHz": 8.28}, "Ag": {"Vzz_1e21_V_per_m2": 1.43, "asymmetry": 0.0}}}, "ground_state": {"method": "r²SCAN", "program": "our DFT code", "energy_above_hull_meV_per_atom": 18, "magnetic_order": "ferromagnetic"}, "notes_on_the_results": {"notes": ["At Pd1, a coarser mesh of k-points changes the gradient by 14%.", "By Löwdin's projections, Pd2's d orbitals hold 9.35 electrons, and dxy + dx²−y² − (dxz + dyz)/2 − dz² is +0.03, with z along the axis of Vzz; Pd3's d orbitals hold 9.34 electrons, and dxy + dx²−y² − (dxz + dyz)/2 − dz² is +0.02, with z along the axis of Vzz; Pd4's d orbitals hold 9.36 electrons, and dxy + dx²−y² − (dxz + dyz)/2 − dz² is +0.01, with z along the axis of Vzz. These counts move charge from anions to cations, so they compare only between sites with like neighbours, and to about 0.03 electron. A positive imbalance makes Vzz more positive, but uneven p orbitals, which aren't counted, often outweigh it.", "The gradient at Pd1, Pd2, Pd3 and Pd4 is what is left of large parts that cancel. In our repeats of gradients over 0.3 × 10²¹ V/m² that passed our other checks, our DFT code's and VASP's sizes differed by over a quarter at 3 of 36 sites of Pd and 12 of 55 of Pt.", "At Fe and Ag, a coarser mesh of k-points may change the gradient by up to a quarter, or by 0.04 × 10²¹ V/m² where it is small."]}, "run_times": {"this_property": ["Our DFT code, r²SCAN single point with electric field gradients, 2 runs (12 atoms, spin-polarised): 35 s (486 k-points) and 68 s (1,024 k-points) on 16 vCPUs.", "Our DFT code, r²SCAN single point (12 atoms, 648 k-points, spin-polarised): 41 s on 16 vCPUs (AMD EPYC).", "Together these used 38 vCPU-minutes."]}}